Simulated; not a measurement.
{"material": "amorphous Ta₈₄W₁₆ oxide", "family": "optical oxide films and glasses", "design": {"base": "Ta", "second": "W", "second_percent": 16, "third": null, "third_percent": 0, "fourth": null, "fourth_percent": 0}, "nominal_atomic_percent": {"O": 72.07, "Ta": 23.46, "W": 4.47}, "method": "One cell of this glass, which learned potentials quenched from the melt and DFT then relaxed. One cell's values scatter about the glass's. Springs kept the hot anions from pairing. So fast a quench leaves more disorder than a real glass has, and the composition may really crystallise or unmix. VASP then calculated the cells in r²SCAN+rVV10 at one k-point, without spin. A learned potential proposes how the ions follow a strain or a field, and directions in which it slides are pinned. That can leave one cell's modulus a fifth too high. The moduli are Voigt's averages, an upper bound. Neighbours are counted within 1.32 times the cation's usual distance to its three nearest anions, and their means are over the cations. The mean bond length averages each kind of bond's median. The formation energy is from the elements' crystals and molecules, with no correction. The electrons' responses are plain r²SCAN's. The spectrum is of independent electrons on a finer mesh, with the empty bands raised by HSE06's shift. Tauc's line is fitted where α is 30,000 to 200,000 per cm, and no gap is given where it ends well below the cells' lowest transitions. The index is at 633 nm, from ε∞ in a finite field, with that spectrum's dispersion.", "check_against_measurements": {"summary": "Against measurements on dense films and bulk glasses of oxides and oxynitrides, this method's mean error, and its root-mean-square error in a change, were: density 1% low and 5% (45 cases); Young's modulus 18% low and 21% (29 cases); index 1% high and 3% (34 cases); dielectric constant κ 3% low and 37% (76 cases); Tauc gap 13% low and 23% (31 cases, and 1 with no value). Over amorphous materials of all sorts, they were 1% high and 2% for 50 bond lengths, and 1% high and 13% for 53 coordination numbers. No formation energy or thermal conductivity was compared.", "properties": {"density": {"bar": "met", "least_change_taken_as_resolved": "12%"}, "Young's modulus": {"bar": "missed, with an error in a change of 21% (23% among films), against a bar of 11% and 64% for predicting no change", "least_change_taken_as_resolved": "26%"}, "refractive index": {"bar": "missed, with an error in a change of 4.1% among films, against a bar of 3.5% and 19% for predicting no change", "least_change_taken_as_resolved": "7%"}, "dielectric constant κ": {"bar": "missed, with an error in a change of 37% (45% among films), against a bar of 15% and 90% for predicting no change", "least_change_taken_as_resolved": "57%"}, "Tauc gap": {"bar": "missed, with an error in a change of 23%, against a bar of 9% and 39% for predicting no change", "least_change_taken_as_resolved": "26%"}, "mean bond length": {"bar": "missed, with an error in a change of 2.7% among films, against a bar of 2% and 22% for predicting no change", "least_change_taken_as_resolved": "4%"}, "mean coordination number": {"bar": "missed, with an error in a change of 13% (15% among films), against a bar of 10% and 69% for predicting no change", "least_change_taken_as_resolved": "17%"}}}, "atoms_in_the_cell": {"O": 72, "Ta": 24, "W": 4}, "density_g_per_cm3": 7.003, "youngs_modulus_gpa": 71.582, "mean_coordination": 5.5, "mean_bond_length_angstrom": 1.934, "formation_energy_ev_per_atom": -2.873, "static_dielectric_constant": 15.965, "refractive_index": 2.053, "tauc_gap_ev": 4.309, "bulk_modulus_gpa": 53.538, "shear_modulus_gpa": 28.024, "electronic_dielectric_constant": 4.026, "hse06_gap_between_levels_at_gamma_ev": 4.26, "failures": [], "structure_from_the_learned_potential": {"cubic_cell_side_angstrom": 11.481, "positions_angstrom": {"O": [[5.065, 10.747, 11.041], [5.97, 1.084, 7.738], [5.409, 5.692, 10.448], [8.902, 6.328, 6.581], [3.461, 9.179, 8.952], [0.882, 10.828, 4.407], [10.017, 6.703, 4.186], [1.037, 4.489, 5.963], [2.646, 7.919, 6.275], [3.696, 7.905, 11.297], [10.241, 0.335, 0.577], [5.235, 2.04, 5.192], [10.274, 1.291, 3.467], [4.984, 8.008, 4.959], [2.916, 10.109, 1.201], [3.825, 3.329, 7.111], [1.509, 6.614, 4.004], [11.332, 4.537, 3.251], [6.694, 3.769, 0.586], [10.032, 6.088, 1.649], [9.715, 10.101, 3.727], [2.782, 9.083, 3.777], [9.625, 3.935, 5.567], [10.054, 7.369, 8.811], [0.731, 2.805, 1.547], [10.479, 1.412, 9.627], [3.649, 5.546, 5.172], [7.841, 0.6, 10.9], [7.793, 5.043, 2.842], [6.275, 7.141, 1.082], [1.412, 7.204, 8.73], [6.782, 9.881, 1.064], [7.579, 5.676, 8.761], [10.562, 4.944, 10.85], [8.56, 8.775, 6.222], [10.904, 9.696, 6.599], [5.842, 1.514, 2.179], [3.914, 6.849, 2.547], [1.309, 1.057, 8.021], [4.011, 4.694, 0.745], [7.469, 7.396, 4.218], [8.599, 11.112, 8.424], [6.407, 8.218, 9.947], [6.799, 9.932, 4.03], [10.765, 1.217, 5.884], [4.141, 6.436, 8.283], [1.36, 2.123, 10.716], [7.935, 2.259, 6.664], [9.839, 3.002, 1.345], [3.463, 0.214, 3.387], [0.941, 0.403, 2.061], [6.329, 7.529, 7.184], [6.396, 10.214, 6.585], [0.61, 9.207, 2.209], [7.947, 0.313, 2.018], [1.369, 4.957, 0.698], [8.566, 8.35, 1.869], [11.413, 6.951, 6.26], [8.561, 0.179, 5.454], [9.55, 4.309, 8.449], [11.26, 10.579, 9.771], [5.499, 1.757, 11.085], [8.442, 6.708, 11.032], [3.322, 2.352, 1.689], [5.251, 3.802, 3.188], [2.776, 2.84, 4.288], [5.915, 3.465, 8.851], [3.47, 3.34, 10.272], [6.598, 4.416, 6.444], [2.25, 11.132, 10.269], [8.847, 9.518, 10.761], [7.961, 2.506, 3.746]], "Ta": [[7.58, 8.362, 0.036], [6.022, 6.745, 8.869], [10.708, 10.929, 5.18], [6.712, 8.546, 5.552], [9.511, 11.301, 10.151], [0.119, 5.696, 4.696], [2.435, 3.372, 0.426], [4.554, 6.533, 0.767], [8.072, 10.12, 2.751], [3.371, 7.361, 4.293], [8.678, 6.677, 2.927], [11.045, 4.558, 1.28], [7.462, 0.147, 7.057], [3.483, 9.867, 10.896], [9.177, 2.11, 5.103], [10.076, 7.956, 6.984], [2.811, 4.012, 5.685], [5.317, 3.602, 10.594], [9.434, 5.81, 9.697], [5.66, 2.783, 6.906], [6.421, 0.396, 0.573], [4.234, 1.834, 3.369], [6.829, 3.438, 2.437], [8.443, 4.625, 6.946]], "W": [[1.817, 10.281, 2.741], [2.875, 7.727, 8.028], [0.815, 0.759, 9.617], [10.922, 1.459, 1.79]]}}, "structure_relaxed_by_dft": {"cubic_cell_side_angstrom": 11.389, "positions_angstrom": {"O": [[5.049, 10.757, 11.038], [6.011, 1.261, 7.811], [5.532, 5.697, 10.466], [8.712, 6.426, 6.348], [3.262, 8.862, 9.022], [0.917, 10.729, 4.378], [9.812, 6.63, 3.901], [0.845, 4.442, 5.868], [2.658, 7.683, 6.263], [3.947, 7.847, 0.004], [10.235, 0.152, 0.496], [5.158, 1.994, 5.258], [10.244, 1.2, 3.404], [5.038, 7.718, 4.951], [2.858, 9.926, 1.192], [3.637, 3.243, 7.165], [1.485, 6.482, 3.924], [11.151, 4.518, 3.103], [6.585, 3.961, 0.8], [9.412, 5.556, 1.543], [9.606, 10.0, 3.769], [2.828, 8.855, 3.792], [9.553, 4.09, 5.392], [10.056, 7.412, 8.626], [0.742, 2.73, 1.658], [10.468, 1.459, 9.495], [3.519, 5.277, 5.152], [7.845, 0.553, 10.827], [7.281, 5.186, 3.332], [6.562, 6.968, 1.281], [1.389, 6.658, 8.61], [6.729, 9.717, 1.091], [7.59, 5.689, 8.573], [10.584, 4.965, 10.675], [8.351, 8.907, 6.212], [10.758, 9.738, 6.539], [5.832, 1.486, 2.276], [4.049, 6.619, 2.611], [1.433, 1.151, 7.912], [3.992, 4.652, 0.72], [7.498, 7.977, 3.89], [8.521, 11.125, 8.288], [6.333, 8.19, 9.935], [6.555, 10.184, 4.078], [10.752, 1.361, 5.782], [4.172, 6.223, 8.264], [1.323, 2.05, 10.728], [7.913, 2.428, 6.542], [9.814, 2.753, 1.054], [3.46, 0.052, 3.372], [1.01, 0.275, 1.981], [6.225, 7.694, 7.215], [6.158, 10.311, 6.565], [0.608, 8.989, 2.297], [7.951, 0.183, 2.043], [1.323, 4.861, 0.7], [8.74, 8.32, 1.696], [11.247, 7.051, 6.014], [8.524, 0.319, 5.393], [9.53, 4.347, 8.201], [11.24, 10.517, 9.525], [5.679, 1.862, 11.099], [8.441, 6.678, 10.781], [3.303, 2.249, 1.731], [4.97, 3.693, 3.279], [2.616, 2.571, 4.345], [5.817, 3.622, 8.809], [3.468, 3.209, 10.231], [6.419, 4.495, 6.371], [2.324, 11.048, 10.151], [8.862, 9.443, 10.498], [8.023, 2.577, 3.582]], "Ta": [[7.674, 8.334, 11.369], [6.022, 6.736, 8.783], [10.618, 10.948, 5.102], [6.566, 8.728, 5.478], [9.489, 11.272, 9.997], [11.371, 5.671, 4.575], [2.415, 3.301, 0.483], [4.789, 6.43, 0.844], [7.93, 9.874, 2.835], [3.378, 7.094, 4.305], [8.367, 6.612, 2.736], [10.872, 4.367, 1.183], [7.365, 0.276, 6.958], [3.524, 9.772, 10.855], [9.172, 2.221, 5.021], [9.911, 7.996, 6.826], [2.585, 3.801, 5.696], [5.268, 3.634, 10.605], [9.488, 5.807, 9.481], [5.505, 2.887, 6.939], [6.468, 0.384, 0.673], [4.181, 1.713, 3.422], [6.635, 3.528, 2.608], [8.299, 4.694, 6.785]], "W": [[1.839, 10.061, 2.803], [2.811, 7.411, 8.018], [0.892, 0.751, 9.482], [10.91, 1.294, 1.722]]}}, "run_times": ["melt and quench on the learned potential PET-MAD-S 1.6, 2 runs (100 atoms): 4,443 to 10,990 s each on 4 vCPUs (AMD EPYC, Intel Xeon).", "r²SCAN+rVV10 relaxation in VASP, 6 runs (100 to 104 atoms): 941 to 2,565 s each on 16 vCPUs (AMD EPYC, Intel Xeon).", "r²SCAN response to a field in VASP, 4 runs (100 to 104 atoms): 1,861 to 4,256 s each on 16 vCPUs (AMD EPYC, Intel Xeon).", "r²SCAN response to a field in VASP (again, by damped steps, as the Born charges had missed their sum rule) (100 atoms): 2,535 s on 16 vCPUs (AMD EPYC).", "r²SCAN+rVV10 force constants in VASP, 4 runs (100 to 104 atoms): 682 to 978 s each on 16 vCPUs (AMD EPYC).", "r²SCAN+rVV10 elastic constants in VASP, 6 runs (100 to 104 atoms): 935 to 2,209 s each on 16 vCPUs (AMD EPYC, Intel Xeon).", "HSE06 levels in VASP, 4 runs (100 to 104 atoms): 262 to 419 s each on 16 vCPUs (AMD EPYC, Intel Xeon).", "r²SCAN optical spectrum in VASP, 4 runs (100 to 104 atoms): 561 to 1,188 s each on 16 vCPUs (AMD EPYC, Intel Xeon).", "melt and quench on the learned potential PET-MAD-S 1.6 (with VASP's single points, to correct its pressure), 4 runs (100 to 104 atoms): 3,994 to 8,445 s each on 4 vCPUs (AMD EPYC, Intel Xeon)."]}